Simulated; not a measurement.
{"formula": "LiAlSi2O6", "space_group": "C2/c", "property": "the elastic constants, and the bulk, shear and Young's moduli, in a hybrid", "method": {"name": "small strains in a hybrid, starting from the crystal as relaxed in HSEsol", "program": "dft", "run_in": "HSEsol", "as_run": ["The DFT code strained the relaxed crystal in HSEsol. Its stresses are corrected for a coarse k-mesh by runs of r²SCAN."], "in_general": "The crystal is strained slightly along each independent direction, in the hybrid that relaxed it and its own magnetic order. Each cell's atoms are relaxed on a coarse k-mesh, and r²SCAN's change of stress on a fine one corrects for that, except in a magnetic or correlated insulator, or where a strain nearly closes r²SCAN's gap. The moduli are Hill's means at 0 K. The DFT code relaxes the crystal and each strained cell's atoms, and gives the stresses. Our own scripts combine them and fit the constants."}, "notes": ["The DFT code strained the relaxed crystal in HSEsol. Its stresses are corrected for a coarse k-mesh by runs of r²SCAN."], "values": {"bulk_modulus_in_GPa": 150, "shear_modulus_in_GPa": 86, "Young's_modulus_in_GPa": 216}, "structure": {"cell": {"a": 9.444, "b": 8.335, "c": 5.192, "beta": 110.43}, "sites": [["Li", "4e", 0, 0.2286, 0.25], ["Al", "4e", 0, 0.5924, 0.25], ["Si", "8f", 0.2065, 0.0939, 0.7424], ["O", "8f", 0.109, 0.4169, 0.1414], ["O", "8f", 0.1353, 0.2682, 0.7007], ["O", "8f", 0.144, 0.0162, 0.4367]], "relaxed_in": "HSEsol", "starting_structure": "a measured one from the Crystallography Open Database"}, "notes_on_the_results": {"notes": ["Elastic constants in GPa (atoms relaxed under strains of about 1%, x along a and y in the plane of a and b): C₁₁ = 231, C₁₂ = 102, C₁₃ = 109, C₂₂ = 232, C₂₃ = 92.2, C₃₃ = 287, C₄₄ = 103, C₅₅ = 104, C₆₆ = 87.3, C₁₅ = 32.3, C₂₅ = 1.9, C₃₅ = −14.8, C₄₆ = 1.3.", "A polycrystal, by Hill's mean: bulk modulus 150 GPa, shear modulus 85.6 GPa, Young's modulus 216 GPa, Poisson's ratio 0.26.", "Held at the hybrid's lattice and not its own, and with its atoms relaxed, r²SCAN gives a bulk modulus of 159 GPa and a shear modulus of 88.3 GPa."]}, "run_times": {"this_calculation": ["r²SCAN relaxation in a fixed cell for the elastic constants, 9 runs (20 atoms, 96 k-points): from 17 s (8 steps) to 67 s (9 steps) on 16 vCPUs, summing to 5.5 min.", "HSEsol relaxation in a fixed cell for the elastic constants, 8 runs (20 atoms, 18 k-points): from 1.9 min to 2.8 min (both of those: 7 steps) on 16 vCPUs, summing to 19 min.", "r²SCAN single point for the elastic constants, 12 runs (20 atoms): from 4 s (18 k-points) to 11 s (96 k-points) on 4 vCPUs, summing to 78 s.", "r²SCAN single point for the elastic constants, 4 runs (20 atoms, 96 k-points): 3 to 7 s each on 16 vCPUs, summing to 22 s.", "Together these used 6.7 vCPU-hours."]}}